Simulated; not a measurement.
{"formula": "YbP5O14", "space_group": "C2/c", "property": "band gap", "method": {"name": "HSE06, without phonons or spin–orbit coupling", "program": "dft", "known_error": "We have no test on such magnets, and in our tests on 44 magnetic insulators of 3d metals HSE06 missed the measured gap by 0.7 eV on average."}, "notes": ["Spin–orbit coupling, which is left out, splits a partly filled f shell, and may change this gap markedly.", "Coordinates of k are in the reciprocal axes of the conventional cell.", "The remaining notes are on the crystal's structure and ground state.", "r²SCAN binds trivalent Yb too weakly, by about 0.6 eV for each Yb atom beyond its usual error, and divalent YbCl₂ by 0.4, in our tests against measurement. It also puts Yb's filled 4f levels too high, which narrows the gap of a compound of divalent Yb or closes it.", "r²SCAN can choose the wrong magnetic order, or give one to a crystal that really has none."], "caution": "The crystal's structure or ground state is in some doubt; see the notes after the results.", "values": {"band_gap_eV": 5.02, "gap_type": "direct", "valence_top_at": "zone-boundary point k = (1, 0, 0)", "conduction_bottom_at": "zone-boundary point k = (1, 0, 0)", "least_direct_gap_eV": 5.02, "band_gap_with_spin_orbit_eV": null}, "structure": {"cell": {"a": 12.859, "b": 12.747, "c": 12.377, "beta": 91.33}, "sites": [["Yb", "4e", 0, 0.0194, 0.25], ["Yb", "4e", 0, 0.4689, 0.25], ["P", "8f", 0.0238, 0.35, 0.5336], ["P", "8f", 0.1493, 0.1691, 0.6037], ["P", "8f", 0.1455, 0.0329, -0.0007], ["P", "8f", 0.1831, 0.364, 0.8906], ["P", "8f", 0.1752, 0.2482, 0.2601], ["O", "8f", 0.0242, 0.3998, 0.4266], ["O", "8f", 0.0594, 0.4047, 0.6335], ["O", "8f", 0.0769, 0.0642, 0.0882], ["O", "8f", 0.086, 0.2408, 0.5228], ["O", "8f", 0.0902, 0.1288, 0.6942], ["O", "8f", 0.092, 0.3022, 0.9437], ["O", "8f", 0.1115, 0.0372, 0.8855], ["O", "8f", 0.1129, 0.1546, 0.2846], ["O", "8f", 0.1266, 0.3496, 0.2322], ["O", "8f", 0.1532, 0.452, 0.8206], ["O", "8f", 0.1938, 0.0834, 0.5265], ["O", "8f", 0.2454, 0.2382, 0.6365], ["O", "8f", 0.2445, 0.2735, 0.8362], ["O", "8f", 0.2494, 0.3979, 0.9929]], "relaxed_in": "r²SCAN", "starting_structure": "a calculated one from the Materials Project"}, "ground_state": {"method": "r²SCAN", "program": "dft", "energy_above_hull_meV_per_atom": 0, "band_gap_eV": 1.13, "band_gap_with_spin_orbit_eV": 0.84, "magnetic_order": "ferromagnetic", "kind_of_order_is_decided_in_this_method": false}, "notes_on_the_results": {"notes": ["Both edges belong to the minority spin.", "HSE06 with spin–orbit coupling isn't set up here for magnets. The change that the coupling makes in r²SCAN would leave a gap of 4.72 eV, but what it does to this partly filled shell there needn't hold in HSE06.", "The remaining notes are on the crystal's structure and ground state.", "The magnetic order is undecided, since the lowest states are too close to rank with confidence.", "The ground state's band edges weren't searched for again with spin–orbit coupling, so its gap with that may be too wide."]}, "run_times": {"this_property": ["HSE06 single point with band energies (80 atoms, 4 k-points, bands at 5 k-points, spin-polarised): 55 min on 32 vCPUs (Intel Xeon)."]}}